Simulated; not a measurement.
{"material": "amorphous SiO₂/largely crystalline HfO₂ with an oxide layer of Tm, at 3.6×10¹⁴ cations/cm²", "family": "thinner and thicker dipole layers between amorphous silica and largely crystalline hafnia", "design": {"dopant": "Tm", "codopant": null, "share": 50, "cations": 4}, "added_cations_1e14_per_cm2": {"Tm": 3.63}, "method": "Learned potentials made this structure. NEP89 quenched the two films, and PET-MAD relaxed them, and then, with every mass set to 25 u, melted the middle of the stack at 5000 K, held it at 3200 K for 4.5 ps, cooled it to 1400 K in 9 ps and then to 100 K, and relaxed it. r²SCAN in our DFT code at 500 eV (PAW, Γ point, dipole correction) then relaxed it for up to 12 steps, towards 0.12 eV/Å. Atoms tagged 0 stayed where the potentials put them, and those tagged 2 moved as one body. The undoped stacks' and crystalline oxides' values were calculated beforehand in our DFT code, with the same PAW files. A threshold shift is the vacuum step of a blank, which is the same stack with a layer of HfO₂, less this stack's. The learned potential is poor for open 4f shells, so it melted Lu in place of Tm, and only the DFT relaxation tells the two apart. There Tm is trivalent, with its 4f electrons held in the core, so their levels are left out of the gap. The blank's layer has as many cations as this one. What HSE06 adds to the blank is taken from a blank with eight. No cell was tested for whether bonds still join the silica to the hafnia.", "check_against_measurements": "At this dose the method failed its check. With La, Al and Y, mean shifts from the blank were 0.165 V off, where predicting no shift gives 0.166, though the three came out in the measured order. From the stack with no layer, which wasn't the check's zero, they were 0.05 V off. The measured values were interpolated or scaled from other doses, and the other elements and quantities are unchecked at this one. No measured shift was compared for Tm.", "limits": "There is no silicon channel, gate metal or fixed charge, and the layer was put at the interface by hand. The potentials have no explicit long-range electrostatics. PET-MAD's energies favour large dipoles more than r²SCAN's do, so it probably exaggerates differences between layers. The slab's free faces can set its gap. The melt's height is fixed by an assumed volume for each oxide, which the added thickness mostly repeats.", "note": "This is one small glass. Its step scatters from glass to glass by 0.6 to 1.2 V, depending on the layer, so only the mean of many is a prediction. A state's shares are as our DFT code divides it among the atoms, and another division would give other shares.", "caution": "Some of these results are doubtful; see the notes after them.", "zero_of_the_shifts": "The blank only adds HfO₂ to HfO₂, which should shift nothing, yet its vacuum step lies 0.21 ± 0.05 V from that of the stack with no layer, for an unknown cause. So the zero of these shifts is unsure by about that much, and those from the blank were mostly more negative than the measured ones. This layer's mean shift is negative from the blank and positive from the stack with no layer, so the calculation doesn't show which way it moves a threshold.", "threshold_shift_of_all_cells_V": {"mean": -0.012, "standard_error": 0.068, "cells": 128, "mean_from_the_stack_with_no_layer": 0.201}, "r2SCAN": {"vacuum_step_hafnia_less_silica_eV": -0.473, "slab_gap_eV": 4.104, "highest_filled_state_shares": {"O": 0.94, "Si": 0.0, "Hf": 0.05, "Tm": 0.0}, "lowest_empty_state_shares": {"O": 0.48, "Si": 0.01, "Hf": 0.5, "Tm": 0.01}, "threshold_shift_V": -1.518, "largest_force_left_eV_per_angstrom": 0.072, "dopants": {"Tm": {"effective_coordination_number": 4.57, "oxygen_bond_angstrom": 2.183, "share_of_its_oxygens_on_Si": 0.53, "share_of_its_oxygens_on_Hf": 0.71}}, "Si_O_Si_bridges": 37, "oxygens_on_one_Si": 22, "O_O_bonds": 0}, "structure_from_the_learned_potentials": {"cell_angstrom": [10.5, 10.5, 28.0], "elements": "O O O Si O O O Si Si Si O O O O Si O O O O O O O O O O Si Si O O O Si Si O Si O O Si O O O Si Si Si O Si O O Si O O O O O O O O Si O Si O O Si Si O Si O Si Si O Si O O O Hf O O Hf O O Hf O O O Hf O O Hf Hf Hf O O Hf Hf O O O Hf Hf O O O O O O O Hf O Hf Hf Hf O O O O O O O Hf O O Hf O O Hf O Hf O O O Hf Hf O Hf O O O O O O O O Hf Hf O Tm O O O Tm Tm Tm O O O", "tags": "1001110110101101100000101001101011100010000010100111001000101100001101112212211111121222211122112122221221111212122211112211211111112121122221211111111111", "positions_angstrom": [[0.922, 3.541, 14.433], [8.244, 7.063, 5.188], [1.873, 1.411, 7.007], [3.61, 0.501, 16.135], [2.445, 1.323, 16.895], [2.253, 6.189, 10.2], [1.326, 9.439, 7.276], [6.858, 6.026, 10.774], [0.079, 2.92, 9.492], [7.905, 9.722, 8.483], [3.833, 4.091, 10.539], [9.821, 8.393, 6.466], [8.304, 6.682, 11.276], [9.848, 1.508, 13.331], [4.308, 3.884, 6.396], [3.11, 0.899, 11.574], [1.705, 4.625, 12.17], [9.495, 9.501, 8.813], [7.973, 9.884, 5.273], [5.726, 4.216, 5.673], [7.394, 2.097, 5.54], [3.8, 10.243, 7.501], [8.687, 10.257, 11.817], [7.485, 3.846, 7.59], [7.22, 5.713, 9.236], [7.238, 3.66, 5.977], [0.405, 1.994, 6.756], [10.219, 1.961, 10.764], [3.534, 3.128, 13.481], [1.698, 5.361, 7.743], [7.347, 8.438, 16.102], [2.68, 9.256, 8.124], [1.678, 3.33, 9.355], [2.378, 10.03, 11.273], [7.051, 9.967, 9.832], [7.784, 0.582, 7.602], [1.443, 4.853, 6.212], [3.001, 4.612, 5.702], [4.526, 3.798, 17.588], [8.394, 4.509, 5.198], [8.338, 4.94, 8.447], [3.43, 1.327, 7.397], [1.965, 6.646, 8.682], [0.536, 7.417, 8.739], [4.877, 6.483, 15.619], [4.382, 4.26, 8.0], [9.545, 4.282, 9.534], [0.031, 8.687, 7.869], [7.431, 8.528, 7.445], [2.364, 9.628, 9.68], [6.824, 6.741, 13.465], [8.091, 8.717, 14.733], [0.649, 3.451, 6.12], [0.347, 5.81, 5.409], [6.208, 1.118, 11.977], [4.195, 2.248, 6.309], [9.213, 5.822, 5.724], [9.158, 5.789, 7.351], [2.284, 4.065, 13.693], [9.852, 1.128, 5.876], [3.204, 8.837, 12.084], [10.064, 0.766, 11.927], [8.248, 0.815, 6.049], [3.086, 7.684, 8.063], [8.273, 8.459, 6.029], [10.147, 2.132, 8.152], [2.999, 5.243, 11.301], [3.384, 3.433, 9.152], [3.798, 1.894, 8.869], [7.023, 10.381, 11.429], [0.794, 10.202, 11.771], [3.887, 5.977, 12.368], [9.257, 1.087, 20.536], [5.334, 9.923, 21.237], [5.114, 6.35, 18.82], [4.06, 2.781, 22.435], [5.533, 6.244, 20.924], [1.057, 9.796, 18.82], [9.595, 5.806, 18.499], [3.317, 5.026, 18.461], [1.569, 4.456, 17.638], [8.912, 4.493, 13.327], [9.063, 10.042, 18.509], [2.953, 7.806, 22.181], [8.428, 7.739, 17.11], [1.165, 4.457, 20.742], [5.427, 2.71, 20.894], [7.887, 1.044, 22.072], [0.495, 6.453, 20.724], [9.68, 7.927, 20.059], [6.773, 1.856, 17.94], [7.141, 0.043, 18.447], [2.713, 4.46, 22.044], [3.514, 9.761, 22.63], [9.031, 3.849, 20.198], [7.325, 6.918, 19.92], [0.094, 2.655, 21.001], [0.637, 0.8, 17.479], [6.132, 8.192, 21.726], [6.982, 6.031, 22.422], [3.919, 4.364, 20.399], [6.447, 4.429, 20.517], [9.678, 4.549, 16.069], [8.847, 9.565, 22.035], [1.258, 8.401, 21.272], [8.333, 8.063, 12.91], [7.518, 4.296, 17.596], [1.039, 5.243, 15.942], [9.564, 3.771, 18.07], [8.108, 7.665, 21.596], [3.224, 0.008, 14.606], [9.256, 2.714, 22.554], [0.642, 9.722, 16.209], [1.582, 2.79, 22.606], [1.683, 6.215, 22.485], [1.237, 0.798, 21.066], [5.554, 9.374, 19.153], [7.586, 6.197, 18.122], [7.315, 3.097, 14.857], [4.907, 1.448, 15.853], [10.344, 9.894, 20.473], [3.986, 7.834, 20.523], [4.352, 7.586, 14.53], [6.023, 3.037, 16.571], [6.27, 0.101, 22.812], [6.918, 4.744, 13.59], [6.591, 4.672, 11.653], [0.312, 2.383, 18.896], [5.481, 5.025, 15.179], [3.968, 8.037, 18.468], [9.429, 2.898, 14.737], [0.944, 7.167, 16.166], [8.019, 4.357, 21.92], [2.556, 5.358, 14.626], [6.55, 0.982, 20.508], [2.239, 6.861, 18.98], [3.724, 6.557, 16.804], [6.78, 2.796, 22.402], [9.412, 6.09, 21.932], [3.936, 0.984, 20.558], [4.138, 6.072, 22.443], [4.832, 7.727, 12.492], [2.812, 1.18, 22.205], [3.598, 9.45, 16.892], [10.048, 5.55, 11.93], [10.122, 7.247, 13.039], [5.648, 7.054, 10.786], [6.492, 9.074, 12.273], [10.437, 8.224, 17.747], [4.349, 1.281, 13.135], [2.253, 8.618, 15.257], [6.243, 7.181, 16.35], [6.719, 9.771, 16.684], [9.697, 2.045, 16.564]]}, "structure_after_r2SCAN": {"cell_angstrom": [10.5, 10.5, 28.0], "elements": "O O O Si O O O Si Si Si O O O O Si O O O O O O O O O O Si Si O O O Si Si O Si O O Si O O O Si Si Si O Si O O Si O O O O O O O O Si O Si O O Si Si O Si O Si Si O Si O O O Hf O O Hf O O Hf O O O Hf O O Hf Hf Hf O O Hf Hf O O O Hf Hf O O O O O O O Hf O Hf Hf Hf O O O O O O O Hf O O Hf O O Hf O Hf O O O Hf Hf O Hf O O O O O O O O Hf Hf O Tm O O O Tm Tm Tm O O O", "tags": "1001110110101101100000101001101011100010000010100111001000101100001101112212211111121222211122112122221221111212122211112211211111112121122221211111111111", "positions_angstrom": [[1.438, 3.732, 14.548], [8.244, 7.063, 5.188], [1.873, 1.411, 7.007], [4.184, 1.014, 16.097], [2.974, 1.837, 16.774], [2.197, 6.192, 10.212], [1.326, 9.439, 7.276], [7.131, 6.294, 10.749], [0.116, 2.998, 9.441], [7.905, 9.722, 8.483], [3.912, 4.169, 10.5], [9.821, 8.393, 6.466], [8.614, 6.941, 11.098], [10.112, 1.793, 13.347], [4.308, 3.884, 6.396], [3.347, 1.098, 11.428], [1.985, 4.813, 12.258], [9.495, 9.501, 8.813], [7.973, 9.884, 5.273], [5.726, 4.216, 5.673], [7.394, 2.097, 5.54], [3.8, 10.243, 7.501], [8.894, 10.51, 11.76], [7.485, 3.846, 7.59], [7.266, 5.775, 9.229], [7.238, 3.66, 5.977], [0.405, 1.994, 6.756], [10.328, 2.125, 10.76], [3.976, 3.46, 13.381], [1.698, 5.361, 7.743], [7.912, 9.023, 15.96], [2.68, 9.256, 8.124], [1.722, 3.381, 9.321], [2.552, 10.232, 11.254], [7.138, 10.04, 9.852], [7.784, 0.582, 7.602], [1.443, 4.853, 6.212], [3.001, 4.612, 5.702], [5.086, 4.321, 17.589], [8.394, 4.509, 5.198], [8.338, 4.94, 8.447], [3.43, 1.327, 7.397], [1.965, 6.646, 8.682], [0.536, 7.417, 8.739], [5.432, 6.987, 15.586], [4.382, 4.26, 8.0], [9.583, 4.325, 9.458], [0.031, 8.687, 7.869], [7.431, 8.528, 7.445], [2.431, 9.665, 9.698], [7.23, 7.126, 13.367], [8.567, 9.172, 14.526], [0.649, 3.451, 6.12], [0.347, 5.81, 5.409], [6.554, 1.544, 11.706], [4.195, 2.248, 6.309], [9.213, 5.822, 5.724], [9.158, 5.789, 7.351], [2.699, 4.318, 13.736], [9.852, 1.128, 5.876], [3.377, 9.12, 12.167], [10.265, 1.016, 11.965], [8.248, 0.815, 6.049], [3.086, 7.684, 8.063], [8.273, 8.459, 6.029], [10.147, 2.132, 8.152], [3.182, 5.382, 11.274], [3.416, 3.442, 9.158], [3.798, 1.894, 8.869], [7.231, 10.671, 11.364], [1.006, 10.466, 11.814], [4.112, 6.322, 12.104], [9.984, 1.698, 20.451], [6.06, 10.535, 21.152], [5.852, 6.953, 18.723], [4.786, 3.392, 22.35], [6.259, 6.855, 20.84], [1.692, 10.368, 18.703], [10.153, 6.383, 18.302], [3.897, 5.583, 18.41], [2.152, 5.038, 17.579], [9.398, 4.872, 13.222], [9.719, 10.641, 18.404], [3.68, 8.418, 22.096], [8.984, 8.33, 16.976], [1.892, 5.068, 20.657], [6.153, 3.322, 20.809], [8.614, 1.655, 21.988], [1.222, 7.064, 20.639], [10.407, 8.524, 19.957], [7.444, 2.482, 17.939], [7.796, 0.636, 18.318], [3.44, 5.071, 21.959], [4.24, 10.373, 22.545], [9.738, 4.46, 20.113], [8.054, 7.525, 19.836], [0.821, 3.266, 20.916], [1.165, 1.351, 17.397], [6.859, 8.804, 21.641], [7.708, 6.643, 22.337], [4.646, 4.975, 20.314], [7.174, 5.041, 20.432], [10.202, 5.034, 15.952], [9.574, 10.176, 21.95], [1.985, 9.013, 21.187], [8.656, 8.425, 12.737], [8.053, 4.898, 17.514], [1.546, 5.748, 15.896], [10.088, 4.32, 18.007], [8.835, 8.277, 21.511], [3.821, 0.525, 14.549], [9.982, 3.325, 22.469], [1.166, 10.257, 16.109], [2.309, 3.401, 22.522], [2.41, 6.827, 22.4], [1.964, 1.409, 20.981], [6.242, 9.962, 19.031], [8.124, 6.794, 18.02], [7.808, 3.536, 14.834], [5.493, 1.944, 15.946], [11.071, 10.505, 20.388], [4.713, 8.445, 20.438], [4.77, 7.942, 14.439], [6.568, 3.567, 16.563], [6.997, 0.712, 22.727], [7.418, 5.141, 13.577], [6.851, 4.999, 11.71], [0.943, 2.971, 18.778], [6.04, 5.522, 15.194], [4.64, 8.604, 18.398], [9.905, 3.309, 14.714], [1.546, 7.678, 16.09], [8.746, 4.969, 21.835], [3.02, 5.669, 14.557], [7.277, 1.594, 20.423], [2.894, 7.431, 18.985], [4.326, 7.042, 16.797], [7.507, 3.408, 22.318], [10.138, 6.701, 21.847], [4.663, 1.596, 20.474], [4.865, 6.683, 22.358], [5.085, 8.041, 12.42], [3.539, 1.792, 22.12], [4.185, 9.956, 16.806], [10.45, 5.937, 11.733], [10.438, 7.637, 12.824], [6.022, 7.431, 10.763], [6.618, 9.515, 12.338], [11.0, 8.756, 17.68], [4.715, 1.611, 12.876], [2.72, 9.187, 15.116], [6.758, 7.817, 16.22], [7.404, 10.416, 16.522], [10.134, 2.542, 16.552]]}, "notes_on_the_results": {"known_limit": "Where our DFT code holds a lanthanide's 4f shell in the core, it uses pslibrary's PAW files with an added f projector. That projector was set by agreement with VASP, so a repeat in VASP isn't wholly independent. "}, "run_times": ["melt and quench of 2 cells with the learned potential PET-MAD, 64 runs (154 atoms): 1,906 to 5,126 s each on 4 vCPUs (AMD EPYC, Intel Xeon).", "r²SCAN relaxation in our DFT code, 128 runs (154 atoms): 114 to 823 s each on 16 vCPUs (AMD EPYC, Intel Xeon).", "HSE06 single point in our DFT code, 4 runs (154 atoms): 477 to 564 s each on 16 vCPUs (AMD EPYC)."]}